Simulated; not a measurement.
{"formula": "KFe(HPO3)2", "space_group": "P6_3mc", "property": "band gap", "method": {"name": "HSE06, without phonons or spin–orbit coupling", "program": "dft", "known_error": "In our tests on 44 magnetic insulators of 3d metals, HSE06 missed the measured gap, mostly an edge of absorption, by 0.7 eV on average, and was usually too wide."}, "notes": ["Whether the gap is direct is judged in the zone of the magnetic cell, which is twice as large as the crystal's primitive cell and folds its bands.", "Excitations within a partly filled d shell can absorb light far below this gap.", "The remaining notes are on the crystal's structure and ground state.", "r²SCAN+U can choose the wrong magnetic order, or give one to a crystal that really has none."], "structure": {"cell": {"a": 5.342, "c": 12.21}, "sites": [["K", "2b", "1/3", "2/3", 0], ["Fe", "2b", "1/3", "2/3", 0.296], ["H", "2a", 0, 0, 0.2399], ["H", "2b", "1/3", "2/3", 0.5515], ["P", "2a", 0, 0, 0.3537], ["P", "2b", "1/3", "2/3", 0.6657], ["O", "6c", 0.1572, 0.8428, 0.3937], ["O", "6c", 0.4921, 0.5079, 0.6987]], "relaxed_in": "r²SCAN+U (U = 2.5 eV on Fe)", "starting_structure": "a calculated one from the Materials Cloud three-dimensional crystals database, as copied in the data set Massive Atomic Diversity"}, "values": {"band_gap_eV": 3.75, "gap_type": "direct", "least_direct_gap_eV": 3.75, "sizes_of_the_largest_moments_within_atomic_spheres_μB": {"Fe": 4.13}}, "ground_state": {"method": "r²SCAN+U", "program": "dft", "energy_above_hull_meV_per_atom": 34, "band_gap_eV": 2.6, "magnetic_order": "antiferromagnetic"}, "run_times": {"this_property": ["HSE06 single point with band energies (48 atoms, 18 k-points, bands at 6 k-points, spin-polarised): 87 s on 32 vCPUs (AMD EPYC)."]}}